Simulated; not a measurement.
{"formula": "SrMgSnBr6", "space_group": "P4_2nm", "property": "Mössbauer parameters", "of": {"nucleus": "119Sn"}, "method": {"name": "r²SCAN+rVV10", "program": "dft", "known_error": "In our tests its isomer shifts missed 27 measured ones by 0.12 mm/s on average, and its splittings were typically a quarter off, and too large for tin(II)."}, "notes": ["The parameters are for atoms at rest. Velocities are for the γ ray of 23.87 keV. The splitting has the sign of eQVzz, for the excited level's tabulated quadrupole moment Q of −132 mb (Stone, IAEA, INDC(NDS)-0833, 2021).", "The isomer shift is against CaSnO₃ or SnO₂, from the density at the nucleus by a straight line that is fitted to the measured shifts of 27 sites. How well it ranks similar crystals hasn't been tested.", "Spin–orbit coupling is left out, which can move the gradients at and beside Sn. In our tests it moved some heavy elements' by next to nothing, and Bi's in Bi₂Se₃ by over half.", "The remaining notes are on the crystal's structure and ground state.", "The gap of a halide in r²SCAN+rVV10 is typically 25 to 35% too narrow, by our tests.", "With spin–orbit coupling a gap in r²SCAN+rVV10 is usually too narrow, so it needn't be nearer the real one than the gap without."], "values": {"sites": {"Sn": {"isomer_shift_mm_per_s": 4.26, "quadrupole_splitting_mm_per_s": 0.14, "Vzz_1e21_V_per_m2": -1.7, "asymmetry": 0.37, "Vzz_axis": "along c"}}}, "structure": {"cell": {"a": 6.783, "c": 13.003}, "sites": [["Sr", "2a", 0, 0, 0], ["Mg", "2a", 0, 0, 0.3337], ["Sn", "2a", 0, 0, 0.6677], ["Br", "4c", 0.1867, 0.1867, 0.486], ["Br", "4c", 0.1919, 0.1919, 0.1845], ["Br", "4c", 0.2173, 0.2173, 0.8316]], "relaxed_in": "r²SCAN+rVV10", "starting_structure": "a calculated one from the Alexandria database"}, "ground_state": {"method": "r²SCAN+rVV10", "program": "dft", "energy_above_hull_meV_per_atom": 73, "magnetic_order": "none"}, "notes_on_the_results": {"notes": ["By Löwdin's projections, Sn's valence shell holds 1.96 s and 1.39 p electrons, of which the p orbital along the axis of Vzz holds 0.48 electrons, and the two across it 0.46 each on average. These counts move charge from anions to cations, so they compare only between sites with like neighbours, and to about 0.03 electron. In our tests an imbalance of under 0.2 electron followed the gradient poorly. In a few test crystals an s electron was worth about +3.6 mm/s of shift, and a p electron −0.4."]}, "run_times": {"this_property": ["r²SCAN+rVV10 single point with electric field gradients (18 atoms, 64 k-points): 71 s on 4 vCPUs (Intel Xeon).", "r²SCAN+rVV10 single point (18 atoms, 64 k-points): 80 s on 4 vCPUs (Intel Xeon).", "Together these used 10 vCPU-minutes."]}}